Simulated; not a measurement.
{"title": "On α-AlF₃(01-12) at its fivefold site, SiHCl(CH₃)₂ hands one H to one Al atom, and leaves with one of the surface's halogen atoms", "sort": "barrier of a ligand exchange", "process": "A model of a step in thermal atomic layer etching. Materials and reagents are varied systematically, so this pair needn't be a known or workable etch.", "equation": "F* + SiHCl(CH₃)₂ → H* + SiFCl(CH₃)₂", "notation": "A star marks what is bound to the surface. Each gas is the one written molecule, though some would condense or form dimers, as those of Al and Ga do strongly.", "surface": "α-AlF₃(01-12) at its fivefold site. The reacting atom is one of the top Al atoms, chosen for its low coordination. It starts with 5 F as neighbours, of which no F is terminal. Only paths that hand the ligand to that atom were searched.", "series": [{"series": "On fluorides and fluorinated surfaces, SiHCl(CH₃)₂ hands one H to a metal atom, and leaves with one of the surface's halogen atoms", "what_changes": "the surface", "here": "α-AlF₃(01-12) at its fivefold site"}, {"series": "On surfaces of AlF₃, SiHCl(CH₃)₂ hands one H to a metal atom, and leaves with one of the surface's halogen atoms", "what_changes": "the face or the site", "here": "α-AlF₃(01-12) at its fivefold site"}, {"series": "On the fivefold site of the (01-12) face of a trifluoride of corner-sharing octahedra, SiHCl(CH₃)₂ hands one H to a metal atom, and leaves with one of the surface's halogen atoms", "what_changes": "the compound", "here": "AlF₃"}, {"series": "On α-AlF₃(01-12) at its fivefold site, a reagent hands one H to one Al atom, and leaves with one of the surface's halogen atoms", "what_changes": "the reagent", "here": "SiHCl(CH₃)₂"}], "method": {"slab": "The slab was cut from the crystal, at r²SCAN+rVV10's lattice, as a stoichiometric and nonpolar one whose ending the learned potential PET-MAD chose. Both its sides were relaxed in r²SCAN+rVV10 before its lowest atoms were held. For this record DFT relaxed all but the 56 held atoms of the slab's 192 (Al₄₈F₁₄₄), in a periodic cell of 13.87 by 13.87 Å at 88° (1.92 nm²) that is 27.5 Å high.", "dft": "Plane-wave PAW DFT, with a cutoff of 570 eV (around which the plane waves fade out), the Γ point alone, Gaussian smearing of 0.02 eV and a dipole correction. Each gas is one molecule in a box, at the same cutoff. Structures were converged on r²SCAN+rVV10's own forces, to 0.03 eV/Å unless a doubt says otherwise, by our optimiser, in which a learned potential only chooses the next point. Each energy is then a single point with a search for lower electronic states, magnetic ones included. The values in HSE06-D3(BJ), rev-vdW-DF2, RPBE and ωB97M-V are such single points on r²SCAN+rVV10's structures, and not those methods' own minima or saddles. RPBE has no dispersion term, so can put a state that dispersion binds, as it does a large adsorbed molecule, far too high.", "search": "Paths were searched with the potential PET-MAD (PET-MAD-S 1.6, learned from r²SCAN without spin), with D3(BJ) added. From 16 choices of reacting atoms it relaxed 250 poses with the bonds half made, tried to climb from 44 of them to saddles, and drove the bonds from 20 other starts, and found 37 paths, repeats included. The choices were of these sorts: Si goes to a terminal F that isn't bonded to that Al atom; Si goes to a bridging F of the same Al atom; Si goes to a bridging F that isn't bonded to that Al atom. 6 of the lowest paths were then tried in the DFT run that gave the path that was first chosen. Each saddle has a negative curvature in DFT, and was followed down on both sides. A lower path, or another reaction altogether, may exist. Any barrier between the gas and the path's start wasn't searched for in DFT. Where a path's products lie above its saddle, it was ranked mostly by their energy in the potential. The potential also searched for deeper bound states, from about 30 starts in which the ligand had already passed. In r²SCAN+rVV10, none had a rise to the products over 0.1 eV above the path's largest.", "zero_point_terms": "They are harmonic, from the vibrations of 17 atoms at and around the reacting bonds, with all the others held. None is given for a value whose free molecule isn't wholly among those atoms.", "warnings": "The optimiser's points go through the program's interface for dynamics, which can warn of a trajectory's energy whenever the search jumps to an unrelated structure. A real change of electronic state at a given structure shows against its single point, and is then listed as a doubt."}, "known_errors": ["This sort missed our check against the temperatures at which chlorosilanes begin to exchange Cl for F on fluoride powders, which tests only an order. Over 14 cases, the path's highest point over the free reagent in r²SCAN+rVV10 put 16 of 22 like pairs (73%) in the measured order, where the mark was 75% and chance gives 50%. No other reagent or sort of surface was tested. Si(CH₃)₄, which doesn't react, lay above SiCl₄ on 5 of the 5 fluorides that have both values, where the mark was 5 of 6. No single step's measured barrier was found.", "A search with twice the effort and another seed led DFT to a highest saddle or a product over 0.1 eV lower in 8 of 28 repeated cases (by up to 1.19 eV), and to another sort of outcome in 3. On bare oxides alone, it found a lower one in 4 of 7. A finer k-mesh changed 14 cases' energies by 0.003 eV on average (0.4% of their mean size), and by at most 0.01.", "Molecules and crystals passed our check of the changes between like cases, against measured or tabulated enthalpies, which include the vibrations that these energies lack. r²SCAN+rVV10's mean errors, with their shares of the enthalpies' mean size, were 0.17 eV (5%) for 19 sublimations of halides, 0.10 eV (9%) for 13 gaseous dimers and adducts, 0.31 eV (33%) for 9 gas reactions that each exchange two to four F for Cl (half of it from InF₃ alone) and 0.33 eV (35%) for 4 reactions that form gaseous acetylacetonates. In the first two groups its values mostly lie above the enthalpies. On r²SCAN+rVV10's structures the four shares were 4, 8, 50 and 52% in HSE06-D3(BJ); 11, 10, 39 and 46% in rev-vdW-DF2; 43, 42, 41 and 53% in RPBE; 4, 5, 35 and 24% in ωB97M-V.", "Energies are electronic ones, extrapolated to no smearing, with no zero-point, thermal or entropy terms and no spin–orbit coupling. They hold for this slab and coverage, and the slab's size wasn't varied for this case."], "doubts": ["Some of these results are doubtful; see the notes after them."], "reacting_bonds": {"site_and_mechanism": "Si goes to a terminal F that isn't bonded to that Al atom", "bonds_to_form": ["H194–Al16", "Si193–F178"], "bonds_to_break": ["Si193–H194"], "bonds_free_to_break_or_stay": ["F178–Al18"]}, "outcome": "One saddle was found on the path. The step's largest rise is from the path's start to the products apart. ", "values": [{"quantity": "barrier", "definition": "The energy of the saddle less that of the path's start.", "eV": {"r²SCAN+rVV10": 0.81, "HSE06-D3(BJ)": 0.82, "rev-vdW-DF2": 0.78, "RPBE": 0.86, "ωB97M-V": 0.81}, "agreement": "The slab's 4 methods with dispersion span 0.04 eV, or 5% of r²SCAN+rVV10's value.", "zero_point_term_to_add_eV": {"r²SCAN+rVV10": -0.01}}, {"quantity": "saddle's energy from the gas", "definition": "The energy of the saddle less that of the reactants apart. It's negative where the saddle lies below the gas's level.", "eV": {"r²SCAN+rVV10": -0.26, "HSE06-D3(BJ)": -0.21, "rev-vdW-DF2": -0.14, "RPBE": 0.77, "ωB97M-V": -0.21}, "agreement": "The slab's 4 methods with dispersion agree on the sign, and span 0.12 eV, or 46% of r²SCAN+rVV10's value. RPBE, without dispersion, has the opposite sign to r²SCAN+rVV10."}, {"quantity": "reverse barrier", "definition": "The energy of the saddle less that of the path's end.", "eV": {"r²SCAN+rVV10": 0.19, "HSE06-D3(BJ)": 0.21, "rev-vdW-DF2": 0.2, "RPBE": 0.3, "ωB97M-V": 0.28}, "agreement": "The slab's 4 methods with dispersion span 0.09 eV, or 47% of r²SCAN+rVV10's value.", "zero_point_term_to_add_eV": {"r²SCAN+rVV10": 0.0}}, {"quantity": "largest rise", "definition": "Each method's own largest rise from one state to a later one, between the reactants and the products, among the states that it calculated. In r²SCAN+rVV10 it's from the path's start to the products apart.", "eV": {"r²SCAN+rVV10": 2.3, "HSE06-D3(BJ)": 2.25, "rev-vdW-DF2": 2.05, "RPBE": 1.22, "ωB97M-V": 2.19}, "agreement": "The slab's 4 methods with dispersion span 0.25 eV, or 11% of r²SCAN+rVV10's value."}, {"quantity": "adsorption energy", "definition": "The energy of the path's start less that of the reactants apart. It's negative where the gas binds, before it reacts. Only places near the reacting sites were searched.", "eV": {"r²SCAN+rVV10": -1.08, "HSE06-D3(BJ)": -1.03, "rev-vdW-DF2": -0.92, "RPBE": -0.08, "ωB97M-V": -1.02}, "agreement": "The slab's 4 methods with dispersion agree on the sign, and span 0.16 eV, or 15% of r²SCAN+rVV10's value. RPBE, without dispersion, has the same sign as r²SCAN+rVV10."}, {"quantity": "reaction energy", "definition": "The energy of the products apart less that of the reactants apart. It's negative where the step releases energy. The surface after was relaxed from this path's end, and may not be in its lowest form.", "eV": {"r²SCAN+rVV10": 1.22, "HSE06-D3(BJ)": 1.22, "rev-vdW-DF2": 1.13, "RPBE": 1.14, "ωB97M-V": 1.18}, "agreement": "The slab's 4 methods with dispersion agree on the sign, and span 0.09 eV, or 7% of r²SCAN+rVV10's value. RPBE, without dispersion, has the same sign as r²SCAN+rVV10."}, {"quantity": "reaction energy before anything leaves", "definition": "The energy of the path's end less that of the reactants apart.", "eV": {"r²SCAN+rVV10": -0.46, "HSE06-D3(BJ)": -0.42, "rev-vdW-DF2": -0.34, "RPBE": 0.48, "ωB97M-V": -0.5}, "agreement": "The slab's 4 methods with dispersion agree on the sign, and span 0.16 eV, or 35% of r²SCAN+rVV10's value. RPBE, without dispersion, has the opposite sign to r²SCAN+rVV10."}, {"quantity": "desorption energy of what leaves", "definition": "The energy of the products apart less that of the path's end. It includes the surface's relaxation afterwards, and no barrier to it was searched for.", "eV": {"r²SCAN+rVV10": 1.68, "HSE06-D3(BJ)": 1.64, "rev-vdW-DF2": 1.46, "RPBE": 0.66, "ωB97M-V": 1.67}, "agreement": "The slab's 4 methods with dispersion agree on the sign, and span 0.22 eV, or 13% of r²SCAN+rVV10's value. RPBE, without dispersion, has the same sign as r²SCAN+rVV10."}, {"quantity": "reaction energy once the surface has settled", "definition": "The same equation's energy, with the surface after in the lowest form that a separate search found for the ligand on that atom. It was relaxed by DFT, at a cutoff of 570 eV throughout, and no path to it was calculated. This record's doubts don't cover that form.", "eV": {"r²SCAN+rVV10": 0.92, "rev-vdW-DF2": 0.77, "RPBE": 0.62, "HSE06-D3(BJ)": 0.83, "ωB97M-V": 0.89}, "agreement": "The slab's 4 methods with dispersion agree on the sign, and span 0.15 eV, or 16% of r²SCAN+rVV10's value. RPBE, without dispersion, has the same sign as r²SCAN+rVV10."}], "notes": ["The potential also found a route to the products apart with no saddle, whose top it puts at +0.9 eV, so the gas may be able to leave without crossing this one.", "No rate is given, since the barrier or the vibrations that were calculated don't support one."], "states": {"about": "All of these are r²SCAN+rVV10's, unless a key names another method. An atom's number is its place in the cell, and a bonded neighbour is any atom within about 1.3 times the sum of the covalent radii, which at a saddle can be a mere contact. Energies count from the surface before the step, with any arriving gas far away. An imaginary wavenumber is from DFT's curvature along a direction that the optimiser's model gave, so its size is a lower limit. Stiff vibrations are the harmonic ones above 1300 cm⁻¹, of the atoms around the reacting bonds alone. A slab's gap and edges are those of the whole thin slab at its k-points, surface states and underside included, so they aren't the material's own. Where a molecule has no bound empty level, its LUMO is a state of its box. The dipole is the whole cell's, and is positive where its positive end is on top.", "in_order": [{"state": "the surface before the step", "is": "a minimum", "lengths_Å": {"F178–Al18": 1.66}, "bonded_neighbours_Å": {"Al16": "F102 1.73, F103 1.75, F101 1.76, F100 1.76, F104 1.76", "Al18": "F178 1.66, F65 1.83, F117 1.84, F105 1.85, F104 1.86, F61 1.90", "F178": "Al18 1.66"}, "bader_charges_e": {"Al16": 2.66, "Al18": 2.66, "F178": -0.87}, "gap_eV": {"r²SCAN+rVV10": 6.76, "HSE06-D3(BJ)": 8.19}, "band_edges_from_the_vacuum_eV": {"r²SCAN+rVV10": {"highest_filled": -10.18, "lowest_empty": -3.42}, "HSE06-D3(BJ)": {"highest_filled": -11.36, "lowest_empty": -3.17}}, "dipole_e_Å": 0.0}, {"state": "the arriving gas", "is": "a molecule of SiC₂H₇Cl", "lengths_Å": {"Si193–H194": 1.48}, "stiff_vibrations_per_cm": [2217], "bonded_neighbours_Å": {"Si193": "H194 1.48, C196 1.86, C200 1.86, Cl195 2.07", "H194": "Si193 1.48"}, "bader_charges_e": {"Si193": 2.92, "H194": -0.7}, "homo_lumo_gap_eV": {"r²SCAN+rVV10": 7.35, "HSE06-D3(BJ)": 7.63}}, {"state": "the path's start", "is": "a minimum", "energy_eV": -1.08, "lengths_Å": {"H194–Al16": 1.8, "Si193–F178": 3.26, "Si193–H194": 1.55, "F178–Al18": 1.67}, "stiff_vibrations_per_cm": [2089], "bonded_neighbours_Å": {"Al16": "F103 1.78, F101 1.78, F100 1.79, F102 1.79, F104 1.79, H194 1.80", "Al18": "F178 1.67, F104 1.83, F65 1.84, F117 1.84, F105 1.85, F61 1.89", "F178": "Al18 1.67", "Si193": "H194 1.55, C200 1.84, C196 1.84, Cl195 2.04", "H194": "Si193 1.55, Al16 1.80"}, "bader_charges_e": {"Al16": 2.64, "Al18": 2.66, "F178": -0.88, "Si193": 2.92, "H194": -0.76, "sum over the atoms from the gas": 0.07}, "gap_eV": {"r²SCAN+rVV10": 5.21, "HSE06-D3(BJ)": 6.09}, "dipole_e_Å": 0.63}, {"state": "the saddle", "is": "a saddle", "energy_eV": -0.26, "lengths_Å": {"H194–Al16": 1.68, "Si193–F178": 1.9, "Si193–H194": 1.78, "F178–Al18": 1.77}, "angles_deg": {"Si193–H194–Al16": 151, "H194–Si193–F178": 76, "Al18–F178–Si193": 153}, "imaginary_wavenumber_per_cm": 41, "stiff_vibrations_per_cm": [1739], "bonded_neighbours_Å": {"Al16": "H194 1.68, F101 1.80, F100 1.80, F103 1.80, F102 1.83, F104 1.84", "Al18": "F178 1.77, F104 1.78, F65 1.82, F105 1.82, F61 1.83, F117 1.84", "F178": "Al18 1.77, Si193 1.90", "Si193": "H194 1.78, C196 1.84, C200 1.86, F178 1.90, Cl195 2.11", "H194": "Al16 1.68, Si193 1.78"}, "bader_charges_e": {"Al16": 2.62, "Al18": 2.66, "F178": -0.9, "Si193": 2.94, "H194": -0.74}, "gap_eV": {"r²SCAN+rVV10": 4.79, "HSE06-D3(BJ)": 5.68}, "dipole_e_Å": 0.4}, {"state": "the path's end", "is": "a minimum", "energy_eV": -0.46, "lengths_Å": {"H194–Al16": 1.59, "Si193–F178": 1.72, "Si193–H194": 2.84, "F178–Al18": 1.84}, "stiff_vibrations_per_cm": [1929], "bonded_neighbours_Å": {"Al16": "H194 1.59, F101 1.81, F103 1.83, F100 1.83, F102 1.89, F104 1.90", "Al18": "F104 1.75, F61 1.81, F105 1.82, F65 1.82, F117 1.82, F178 1.84", "F178": "Si193 1.72, Al18 1.84", "Si193": "F178 1.72, C196 1.83, C200 1.83, Cl195 2.04", "H194": "Al16 1.59"}, "bader_charges_e": {"Al16": 2.59, "Al18": 2.66, "F178": -0.91, "Si193": 3.02, "H194": -0.74}, "gap_eV": {"r²SCAN+rVV10": 4.84, "HSE06-D3(BJ)": 5.75}, "dipole_e_Å": 0.93}, {"state": "the surface after the step", "is": "a minimum", "lengths_Å": {"H194–Al16": 1.58}, "stiff_vibrations_per_cm": [1921], "bonded_neighbours_Å": {"Al16": "H194 1.58, F101 1.81, F103 1.82, F100 1.84, F102 1.92, F104 1.95", "Al18": "F104 1.71, F61 1.74, F65 1.78, F105 1.79, F117 1.79", "H194": "Al16 1.58"}, "bader_charges_e": {"Al16": 2.58, "Al18": 2.66, "H194": -0.74}, "gap_eV": {"r²SCAN+rVV10": 4.4, "HSE06-D3(BJ)": 5.27}, "band_edges_from_the_vacuum_eV": {"r²SCAN+rVV10": {"highest_filled": -7.83, "lowest_empty": -3.43}, "HSE06-D3(BJ)": {"highest_filled": -8.48, "lowest_empty": -3.21}}, "dipole_e_Å": 0.18}, {"state": "the leaving gas", "is": "a molecule of SiC₂H₆ClF", "lengths_Å": {"Si193–F178": 1.6}, "bonded_neighbours_Å": {"F178": "Si193 1.60", "Si193": "F178 1.60, C200 1.84, C196 1.84, Cl195 2.06"}, "bader_charges_e": {"F178": -0.87, "Si193": 3.08}, "homo_lumo_gap_eV": {"r²SCAN+rVV10": 7.43, "HSE06-D3(BJ)": 7.72}}]}, "structures": {"about": "Positions in Å of the reacting groups and the atoms that hold them, with the vacuum along +z. The minima and saddles are r²SCAN+rVV10's. The slab is periodic in its plane, so two bonded atoms may be printed a cell apart.", "the path's start": "Al16 10.96 3.84 14.67; Al18 10.83 0.39 14.89; F61 11.07 -0.04 13.06; F65 12.63 0.07 15.09; F100 12.71 4.11 14.36; F101 10.78 5.56 15.10; F102 10.56 4.16 12.95; F103 9.26 3.55 15.07; F104 11.21 2.10 14.36; F105 9.05 0.62 14.43; F117 10.52 -1.41 15.13; F178 10.57 0.80 16.48; Si193 11.43 3.59 17.93; H194 11.41 3.50 16.38; Cl195 9.49 3.23 18.44; C196 12.55 2.24 18.49; H197 12.65 2.30 19.58; H198 12.14 1.26 18.23; H199 13.54 2.37 18.05; C200 11.89 5.30 18.39; H201 12.92 5.51 18.10; H202 11.23 6.04 17.93; H203 11.80 5.40 19.48", "the saddle": "Al16 11.01 3.79 14.71; Al18 10.85 0.41 14.76; F61 11.07 -0.11 13.02; F65 12.62 0.10 15.09; F100 12.73 4.10 14.32; F101 10.80 5.53 15.11; F102 10.58 4.15 12.97; F103 9.25 3.49 15.02; F104 11.22 2.04 14.16; F105 9.06 0.61 14.48; F117 10.54 -1.35 15.17; F178 10.62 1.06 16.39; Si193 10.89 2.37 17.74; H194 11.36 3.20 16.25; Cl195 9.63 1.11 18.87; C196 12.61 1.99 18.25; H197 12.67 2.06 19.34; H198 12.88 0.96 17.99; H199 13.33 2.69 17.82; C200 10.14 4.01 18.20; H201 10.80 4.83 17.92; H202 9.17 4.15 17.72; H203 9.97 4.02 19.28", "the path's end": "Al16 11.03 3.82 14.82; Al18 10.86 0.37 14.75; F61 11.07 -0.12 13.01; F65 12.62 0.07 15.11; F100 12.75 4.13 14.29; F101 10.75 5.59 15.06; F102 10.61 4.11 13.00; F103 9.24 3.49 15.01; F104 11.21 2.01 14.27; F105 9.07 0.59 14.54; F117 10.53 -1.38 15.16; F178 10.61 0.83 16.50; Si193 10.92 1.30 18.13; H194 11.39 3.43 16.31; Cl195 10.34 -0.43 19.04; C196 12.73 1.52 18.26; H197 12.98 1.71 19.31; H198 13.25 0.61 17.95; H199 13.07 2.38 17.67; C200 9.75 2.66 18.53; H201 10.24 3.62 18.39; H202 8.87 2.64 17.89; H203 9.42 2.56 19.56"}, "notes_on_the_results": {"doubts": ["This path leaves the surface 0.30 eV above its lowest form, so its reaction energy, and any rise to its products, overstate what the exchange has to cost."]}, "run_times": ["search for a molecule's low forms with the learned potential OrbMol-v2, 2 runs (11 atoms): 16 to 19 s each on 8 vCPUs (AMD EPYC).", "search for the step's paths with the learned potential PET-MAD and D3(BJ) (203 atoms): 7,456 s on 16 vCPUs (Intel Xeon).", "r²SCAN+rVV10 relaxation, with the learned potential PET-MAD choosing the steps, 14 runs (192 to 203 atoms): 73 to 400 s each on 16 vCPUs (AMD EPYC, AMD EPYC 9755, Intel Xeon, Intel Xeon 6975P-C).", "r²SCAN+rVV10 single point, with a search for lower electronic states, 20 runs (192 to 203 atoms): 75 to 432 s each on 16 vCPUs (AMD EPYC, AMD EPYC 9755, Intel Xeon, Intel Xeon 6975P-C).", "r²SCAN+rVV10 relaxation of a molecule in the DFT code, with the learned potential PET-MAD choosing the steps, 3 runs (11 atoms): 21 to 29 s each on 8 vCPUs (AMD EPYC).", "r²SCAN+rVV10 single point of a molecule in the DFT code, with a search for lower electronic states, 5 runs (11 atoms): 28 to 53 s each on 8 vCPUs (AMD EPYC, AMD EPYC 9755).", "r²SCAN+rVV10 search for saddles and their ends in the DFT code, with the learned potential PET-MAD choosing the steps, 2 runs (203 atoms): 1,444 to 4,097 s each on 16 vCPUs (AMD EPYC 9755, Intel Xeon).", "rev-vdW-DF2 single point of a molecule in the DFT code, with a search for lower electronic states, 4 runs (11 atoms): 27 to 32 s each on 8 vCPUs (AMD EPYC, AMD EPYC 9755).", "RPBE single point of a molecule in the DFT code, with a search for lower electronic states, 4 runs (11 atoms): 12 to 20 s each on 8 vCPUs (AMD EPYC, AMD EPYC 9755).", "HSE06-D3(BJ) single point of a molecule in the DFT code, with a search for lower electronic states, 4 runs (11 atoms): 26 to 42 s each on 8 vCPUs (AMD EPYC, AMD EPYC 9755).", "ωB97M-V single point of a molecule in the DFT code, with a search for lower electronic states, 2 runs (11 atoms): 90 to 123 s each on 8 vCPUs (AMD EPYC, AMD EPYC 9755).", "rev-vdW-DF2 single point, with a search for lower electronic states, 3 runs (192 atoms): 48 to 86 s each on 16 vCPUs (AMD EPYC).", "RPBE single point, with a search for lower electronic states, 3 runs (192 atoms): 39 to 89 s each on 16 vCPUs (AMD EPYC, Intel Xeon).", "HSE06-D3(BJ) single point, with a search for lower electronic states (192 atoms): 21 s on one H100.", "ωB97M-V single point, with a search for lower electronic states, 2 runs (192 atoms): 36 to 45 s each on one H200.", "rev-vdW-DF2 single points on 4 structures in the DFT code, with a search for lower electronic states, 2 runs (203 atoms): 283 to 737 s each on 16 vCPUs (AMD EPYC, Intel Xeon).", "RPBE single points on 4 structures in the DFT code, with a search for lower electronic states, 2 runs (203 atoms): 210 to 747 s each on 16 vCPUs (AMD EPYC, Intel Xeon).", "HSE06-D3(BJ) single points on 4 structures in the DFT code, with a search for lower electronic states, 2 runs (203 atoms): 77 to 82 s each on one H100.", "ωB97M-V single points on 4 structures in the DFT code, with a search for lower electronic states, 2 runs (203 atoms): 184 to 186 s each on one H100.", "r²SCAN+rVV10 force constants by finite differences in the DFT code, 10 runs (192 to 203 atoms): 548 to 2,915 s each on 16 vCPUs (AMD EPYC, Intel Xeon).", "r²SCAN+rVV10 force constants by finite differences in the DFT code, 4 runs (11 atoms): 177 to 571 s each on 8 vCPUs (AMD EPYC, AMD EPYC 9755).", "search for bound states with the learned potential PET-MAD and D3(BJ), 2 runs (203 atoms): 414 to 605 s each on 16 vCPUs (AMD EPYC, Intel Xeon).", "HSE06-D3(BJ) single point, with a search for lower electronic states (192 atoms): 16 s on one H200.", "search for low forms with the learned potential PET-MAD and D3(BJ) (192 atoms): 2,957 s on 16 vCPUs (AMD EPYC).", "HSE06-D3(BJ) single point, with a search for lower electronic states (192 atoms): 865 s on 16 vCPUs (AMD EPYC).", "a run of the DFT code that needed more memory (192 atoms): 504 s on 16 vCPUs (AMD EPYC).", "ωB97M-V single point, with a search for lower electronic states (192 atoms): 2,423 s on 32 vCPUs (Intel Xeon).", "r²SCAN+rVV10 relaxation of a molecule in the DFT code, with the learned potential OrbMol-v2 choosing the steps, 2 runs (11 atoms): 19 to 21 s each on 16 vCPUs (AMD EPYC).", "a run of the DFT code that needed more memory, 2 runs (11 atoms): 24 to 52 s each on 8 vCPUs (AMD EPYC).", "ωB97M-V single point of a molecule in the DFT code, with a search for lower electronic states (11 atoms): 19 s on one H100.", "ωB97M-V single point of a molecule in the DFT code, with a search for lower electronic states (11 atoms): 19 s on one H200."]}